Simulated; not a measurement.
{"formula": "Mn2(OH)2BrCl", "space_group": "P3m1", "property": "band gap", "method": {"name": "HSE06, without phonons or spin–orbit coupling", "program": "dft", "known_error": "We have no test on such magnets, and in our tests on 44 magnetic insulators of 3d metals HSE06 missed the measured gap by 0.7 eV on average."}, "notes": ["Whether the gap is direct is judged in the zone of the magnetic cell, which is 4 times as large as the crystal's primitive cell and folds its bands.", "Excitations within a partly filled d shell can absorb light far below this gap.", "The remaining notes are on the crystal's structure and ground state.", "r²SCAN+U+rVV10 can choose the wrong magnetic order, or give one to a crystal that really has none."], "caution": "The crystal's structure or ground state is in some doubt; see the notes after the results.", "values": {"band_gap_eV": 3.93, "gap_type": "direct", "least_direct_gap_eV": 3.93, "sizes_of_the_largest_moments_within_atomic_spheres_μB": {"Mn": 4.27}}, "structure": {"cell": {"a": 3.545, "c": 10.298}, "sites": [["Mn", "1a", 0, 0, 0], ["Mn", "1b", "1/3", "2/3", 0.4846], ["O", "1c", "2/3", "1/3", 0.4132], ["O", "1c", "2/3", "1/3", 0.9286], ["H", "1c", "2/3", "1/3", 0.3191], ["H", "1c", "2/3", "1/3", 0.8343], ["Br", "1a", 0, 0, 0.663], ["Cl", "1b", "1/3", "2/3", 0.1616]], "relaxed_in": "r²SCAN+U+rVV10 (U = 1.7 eV on Mn)", "starting_structure": "a calculated one from the Open Quantum Materials Database"}, "ground_state": {"method": "r²SCAN+U+rVV10", "program": "dft", "energy_above_hull_meV_per_atom": 23, "band_gap_eV": 3.15, "magnetic_order": "antiferromagnetic"}, "notes_on_the_results": {"notes": ["The remaining notes are on the crystal's structure and ground state.", "In rougher runs, whose k-points may differ, another magnetic order lies only 1.9 meV per Mn above the one that is given, and has a gap in r²SCAN+U+rVV10 that is about 0.6 eV narrower."]}, "run_times": {"this_property": ["HSE06 single point with band energies (32 atoms, 12 k-points, bands at 6 k-points, spin-polarised): 69 s on 16 vCPUs (Intel Xeon)."]}}